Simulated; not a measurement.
{"formula": "ZnBe2S3", "space_group": "Fdd2", "property": "point defect", "of": {"defect": "F on S's site", "site": ["S", "16b", 0.0161, 0.4212, 0.6233]}, "method": {"name": "HSE06 supercell at one k-point, with the atoms held where r²SCAN left them after a search in PBEsol, and corrected for its size", "program": "VASP 6.6.1, with our DFT code for the band gap and the permittivities, and pydefect 0.10.1 for the correction"}, "notes": ["Only the nearest neighbours are listed, so longer bonds may be left out.", "The remaining notes are on the crystal's structure and ground state.", "The gap in r²SCAN is typically 20 to 30% too narrow, by our tests."], "caution": "Some of these results are doubtful; see the notes after them.", "structure": {"cell": {"a": 7.148, "b": 21.424, "c": 10.031}, "sites": [["Zn", "16b", 0.0017, 0.1696, 0], ["Be", "8a", 0, 0, 0.0005], ["Be", "8a", 0, 0, 0.4999], ["Be", "16b", 0.0009, 0.1656, 0.4991], ["S", "16b", 0.0018, 0.2576, 0.1332], ["S", "16b", 0.0161, 0.4212, 0.6233], ["S", "16b", 0.0162, 0.0825, 0.6174]], "relaxed_in": "r²SCAN", "starting_structure": "a calculated one from the Alexandria database"}, "values": {"host_band_gap_eV": 4.1, "stable_charges": [1, -1], "transition_levels": [{"charges": "+1/-1", "above_valence_band_eV": 2.75, "below_conduction_band_eV": 1.35}]}, "ground_state": {"method": "r²SCAN", "program": "our DFT code", "energy_above_hull_meV_per_atom": 19, "magnetic_order": "none"}, "notes_on_the_results": {"notes": ["Charges from +1 to −1 were calculated, in a supercell of 72 atoms whose images lie 10.0 Å apart. There, at one mean-value k-point, away from Γ, VASP relaxed 14 defect structures with PBEsol, and then, with r²SCAN, the best at each charge that the defect held. A relaxation stops, often at its first step in the second functional, once it is predicted to gain under 4 meV more in the first or 8 meV in the second, and that gain is counted. One that runs out of steps may have up to 50 meV left. The size correction (after Kumagai and Oba) uses a static permittivity of 7.7 to 7.8 by axis. Of three sites it is on the one that is lowest at a charge of +1, by 0.09 and 0.18 eV in PBEsol. Its other charges were started only there, and on another site its levels may differ.", "VASP then ran HSE06 on three of the defect's structures and on the perfect cell, with the atoms held. Those are the states that were stable in r²SCAN or might become so, and the hybrid hasn't tested any other charge. The valence-band top is the perfect cell's highest level, moved by r²SCAN's step from its k-point to the true top, and the gap of 4.1 eV is HSE06's by our DFT code.", "As the Fermi level rises through the gap, the defect's charge goes from +1 to −1. (+1/−1) lies 2.75 eV above the valence-band top and 1.35 eV below the conduction-band bottom. It takes more than one electron at once (negative U), and there the charge 0 lies 0.17 eV higher.", "Counting from the valence-band top, the study from r²SCAN's energies, in the same gap, has (+1/−1) at 2.69 eV.", "At a charge of +1, it has 2 Be at 1.66 Å, where S had 2 Be at 2.09 Å and 2 Zn at 2.30 Å (of which 2 Zn are now 3.04 to 3.17 Å away), and lies 0.5 Å off the site. At a charge of −1, it has 2 Be at 1.60 Å, where S had 2 Be at 2.09 Å and 2 Zn at 2.30 Å (of which 2 Zn are now 2.73 to 2.82 Å away), and lies 1.0 Å off the site.", "HSE06 often makes so wide a gap too narrow, by a few tenths of an eV or, in the widest, by over 2 eV, so levels may lie further from one edge or both than is given, and one just inside the true gap may be missed."], "on_the_method": {"known_error": "Twenty donors' levels were 0.13 eV from measured ones on average, but the eight deeper than 0.1 eV were 0.3 off and the worst 1.2."}}, "run_times": {"this_property": ["Our DFT code, r²SCAN single point (24 atoms, 32 k-points): 13 s on 4 vCPUs (Intel Xeon).", "Our DFT code, HSE06 single point with band energies (24 atoms, 15 k-points, bands at 1 k-point): 45 s on 16 vCPUs (AMD EPYC).", "Our DFT code, r²SCAN single point with band energies (24 atoms, 63 k-points, bands at 4 k-points): 18 s on 4 vCPUs (Intel Xeon).", "Our DFT code, r²SCAN DFPT Γ-point phonons, permittivity and Born charges with their ground state (24 atoms, 32 k-points, further k-points of its own for the field's response): 78 s on 16 vCPUs (AMD EPYC).", "pydefect, finite-size charge corrections, 15 runs: 2 to 5 s each on 4 vCPUs, summing to 50 s.", "Its runs, timed or not, include those on the perfect crystal, and the semilocal search for the defect's structures."]}}